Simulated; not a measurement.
{"formula": "LaZnB5O10", "space_group": "P2_1/c", "property": "relaxed structure and formation energy", "method": {"name": "r²SCAN", "program": "dft", "known_error": "On oxides and halides in our tests, it missed measured formation enthalpies by 0.07 eV per atom and volumes by 1% on average. Its competing phases and elements may have used any of our builds. Put on one zero, their energies agreed within 0.13 meV per atom in nine of ten, but about one magnetic run in fifty ended in another state."}, "notes": ["A learned potential took the relaxation's first steps, and DFT finished it. No distortion of lower symmetry was looked for, except any that an order of spins or orbitals brings, so the crystal may be unstable against one.", "The hull is built from a list of measured and predicted phases of these elements, in the same method. Most of those were relaxed by a learned potential and then loosely by DFT, which in a few left the potential's cell as it was.", "A label such as B1 counts that element's sites, in the structure's order.", "Our list of phases has no other structure of this formula, so none was compared.", "The gap in r²SCAN is typically 20 to 30% too narrow, by our tests."], "values": {"formation_energy_eV_per_atom": -2.729, "energy_above_hull_meV_per_atom": 0, "cohesive_energy_eV_per_atom": 6.54, "band_gap_eV": 5.59, "gap_is_direct": false, "least_direct_gap_eV": 5.61, "density_g_per_cm3": 4.36, "volume_Å3_per_atom": 9.36, "magnetic_order": "none", "dimensions_of_bonding": 3, "is_polar": false, "nearest_neighbours_Å": {"B–O": 1.34, "Zn–O": 2.05, "La–O": 2.37}, "neighbours": {"La": "10 O at 2.37 to 2.92 Å [1 more O at 3.60 Å]", "Zn": "6 O at 2.05 to 2.35 Å", "B1, B3 and B4": "4 O at 1.46 to 1.51 Å", "B2 and B5": "3 O at 1.34 to 1.38 Å", "O1, O6 and O8": "2 B at 1.36 to 1.51 Å (121 to 123° apart) and 1 La at 2.55 to 2.67 Å", "O2": "2 B at 1.48 and 1.49 Å (124° apart) and 2 La at 2.64 Å", "O3": "1 B at 1.34 Å and 2 La at 2.37 and 2.47 Å", "O4": "2 B at 1.47 and 1.48 Å (121° apart), 1 Zn at 2.35 Å and 1 La at 2.59 Å", "O5": "2 B at 1.48 Å (124° apart), 1 Zn at 2.33 Å and 1 La at 2.92 Å", "O7 and O10": "2 B at 1.37 to 1.49 Å (119 to 123° apart) and 1 Zn at 2.05 to 2.08 Å", "O9": "1 B at 1.37 Å, 2 Zn at 2.08 and 2.10 Å and 1 La at 2.57 Å"}, "shortest_distances_of_other_pairs_Å": {"La–B": 2.86, "Zn–Zn": 3.22, "La–Zn": 3.61, "La–La": 4.0}, "lowest_mixture_of_other_formulas": [{"formula": "La4B14O27", "space_group": "C2/c", "share_of_atoms": 0.662, "formation_energy_eV_per_atom": -2.945, "structure_is_from": "the Materials Project"}, {"formula": "Zn4B6O13", "space_group": "I-43m", "share_of_atoms": 0.338, "formation_energy_eV_per_atom": -2.308, "structure_is_from": "the Materials Project"}], "energy_above_that_mixture_meV_per_atom": 0}, "measured": ["Measured at 295 K: a = 8.792 Å, b = 7.629 Å, c = 12.688 Å and β = 131.14° (Jiao et al., Acta Crystallographica E, 2009; COD 2224558). The relaxed volume is 0.6% smaller. In the measured cell, the relaxed fractional coordinates put every atom within 0.02 Å of its measured place.", "Measured: volume 9.43 Å³/atom (295 K, diffraction)."], "structure": {"cell": {"a": 8.783, "b": 7.61, "c": 12.674, "beta": 131.26}, "sites": [["La", "4e", 0.0537, 0.1842, 0.2348], ["Zn", "4e", 0.4903, 0.5877, 0.8802], ["B", "4e", 0.0957, 0.6728, 0.6103], ["B", "4e", 0.1576, 0.5945, 0.0071], ["B", "4e", 0.2683, 0.0345, 0.0521], ["B", "4e", 0.3559, 0.5832, 0.2671], ["B", "4e", 0.4888, 0.1847, 0.9156], ["O", "4e", 0.0306, 0.7202, 0.9916], ["O", "4e", 0.085, 0.108, 0.9152], ["O", "4e", 0.1207, 0.5391, 0.8915], ["O", "4e", 0.2146, 0.7195, 0.2397], ["O", "4e", 0.2281, 0.5224, 0.6433], ["O", "4e", 0.3184, 0.6253, 0.5098], ["O", "4e", 0.3221, 0.5373, 0.1384], ["O", "4e", 0.3273, 0.0805, 0.8136], ["O", "4e", 0.4389, 0.1531, 0.4328], ["O", "4e", 0.44, 0.1545, 0.1276]], "relaxed_in": "r²SCAN", "before_relaxation": {"source": "a measured one from the Crystallography Open Database", "space_group": "P2_1/c", "cell": {"a": 8.792, "b": 7.629, "c": 12.688, "beta": 131.14}, "sites": [["La", "4e", 0.0534, 0.1845, 0.2342], ["Zn", "4e", 0.4913, 0.5878, 0.8805], ["B", "4e", 0.0948, 0.6725, 0.6105], ["B", "4e", 0.1574, 0.5943, 0.0076], ["B", "4e", 0.2689, 0.034, 0.0521], ["B", "4e", 0.3547, 0.5824, 0.267], ["B", "4e", 0.4895, 0.1856, 0.9161], ["O", "4e", 0.0295, 0.7202, 0.9912], ["O", "4e", 0.0861, 0.1079, 0.915], ["O", "4e", 0.1218, 0.5391, 0.8919], ["O", "4e", 0.2151, 0.7209, 0.2408], ["O", "4e", 0.2269, 0.522, 0.643], ["O", "4e", 0.3189, 0.6263, 0.5101], ["O", "4e", 0.3217, 0.5372, 0.1387], ["O", "4e", 0.3259, 0.0804, 0.8131], ["O", "4e", 0.4368, 0.1522, 0.4312], ["O", "4e", 0.4404, 0.1547, 0.1279]]}}, "notes_on_the_results": {"notes": ["Through its 10 O, La shares edges with 2 La, 1 Zn and 5 B, and corners with 2 Zn and 7 B. Through its 6 O, Zn shares edges with 1 La, 1 Zn and 2 B, and corners with 2 La and 6 B. Through its 3 to 4 O, each B shares edges with 0 to 2 La and 0 to 1 Zn, and corners with 1 to 2 La, 0 to 2 Zn and 2 to 4 B (B–O–B 119 to 124°).", "The formation energy is relative to double hcp La, hcp Zn, α-rhombohedral B and O₂ molecules.", "The relaxed crystal is itself among the listed phases, one from the Materials Project, and the Materials Project or the COD lists a sample in its space group.", "No moments survive from a start with parallel spins.", "The band gap is indirect, from the zone-boundary point k = (0.5, 0.5, 0) to the zone-boundary point k = (0.5, 0, 0). The least direct gap lies at a point near k = (0, 0.14, 0.06). Here k is in the reciprocal axes of the conventional cell."]}, "run_times": {"relaxation_and_ground_state": ["The learned potential PET-MAD, first guess at the structure, which DFT may not use (68 atoms): 24 s on 4 vCPUs (AMD EPYC).", "r²SCAN single point, 2 runs (68 atoms): 28 s (75 k-points) and 29 s (3×3×3 k-mesh, spin-polarised) on 16 vCPUs (AMD EPYC).", "r²SCAN relaxation (68 atoms, 3×3×3 k-mesh, 5 steps): 29 s on 16 vCPUs (AMD EPYC).", "r²SCAN single point with band energies, 3 runs (68 atoms, 3×3×3 k-mesh): from 28 s (bands at 31 k-points) to 46 s (bands at 69 k-points) on 16 vCPUs (AMD EPYC), summing to 2.0 min.", "Together these used 56 vCPU-minutes."]}}